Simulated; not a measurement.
{"formula": "MgNiMoO(PO4)2", "space_group": "Pnma", "property": "band gap", "method": {"name": "HSE06, without phonons or spin–orbit coupling", "program": "dft", "known_error": "In our tests on 44 magnetic insulators of 3d metals, HSE06 missed the measured gap, mostly an edge of absorption, by 0.7 eV on average, and was usually too wide."}, "notes": ["An atomic sphere holds only a third to three quarters of a 4d or 5d ion's spin.", "The remaining notes are on the crystal's structure and ground state.", "The gap in r²SCAN+U may be too narrow, but a U on Mo or W can also open a gap in a crystal that is really a metal.", "r²SCAN+U can choose the wrong magnetic order, or give one to a crystal that really has none."], "caution": "Some of these results are doubtful; see the notes after them.", "structure": {"cell": {"a": 13.996, "b": 6.416, "c": 7.43}, "sites": [["Mg", "4c", 0.1969, 0.25, 0.0515], ["Ni", "4a", 0, 0, 0], ["Mo", "4c", 0.1185, 0.25, 0.6405], ["P", "4c", 0.3137, 0.25, 0.6315], ["P", "4c", 0.4239, 0.25, 0.15], ["O", "4c", 0.0036, 0.25, 0.4918], ["O", "4c", 0.0698, 0.25, 0.878], ["O", "4c", 0.2377, 0.25, 0.479], ["O", "4c", 0.2484, 0.25, 0.8008], ["O", "4c", 0.4707, 0.25, 0.3352], ["O", "8d", 0.13, 0.5448, 0.1256], ["O", "8d", 0.1436, 0.5659, 0.6242]], "relaxed_in": "r²SCAN+U (U = 2.4 eV on Ni and 2.7 eV on Mo)", "starting_structure": "a calculated one from the Materials Project"}, "values": {"band_gap_eV": 2.07, "gap_type": "direct", "valence_top_at": "Γ", "conduction_bottom_at": "Γ", "least_direct_gap_eV": 2.07, "sizes_of_the_largest_moments_within_atomic_spheres_μB": {"Ni": 1.72, "Mo": 0.99}}, "ground_state": {"method": "r²SCAN+U", "program": "dft", "energy_above_hull_meV_per_atom": 67, "band_gap_eV": 1.76, "magnetic_order": "ferrimagnetic"}, "notes_on_the_results": {"notes": ["Both edges belong to the spin of the negative moments.", "HSE06 can hold up moments and open a false gap in a compound of a 4d or 5d metal that is really a metal, as many ruthenates and molybdates are."]}, "run_times": {"this_property": ["HSE06 single point with band energies, 2 runs (56 atoms, 18 k-points, bands at 6 k-points, spin-polarised): 1.8 to 2.4 min each on 32 vCPUs.", "PBEsol+U single point, 2 runs (56 atoms, 4 k-points, spin-polarised): 18 to 22 s each on 4 vCPUs (Intel Xeon).", "PBEsol+U search for the lowest filling of the orbitals (56 atoms, 4 k-points, spin-polarised, light settings): 99 s on 16 vCPUs (Intel Xeon).", "Together these used 2.7 vCPU-hours."]}}